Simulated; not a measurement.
{"formula": "Ag3Ni2RhO6", "space_group": "C2/m", "property": "orbital make-up of the electronic states", "method": {"name": "r²SCAN+U (U = 2.4 eV on Ni), with Löwdin's projections of the states", "program": "our DFT code", "known_error": "In our tests on eleven compounds of Cr to Ni, VASP's U, which acts on other orbitals than our DFT code's, gave the d states 1 to 9 points more of the valence edge, in one made the lowest empty state another band's, and moved the d states' centre up by up to 0.4 eV and the anion's p down by up to 0.6 in the five where those were compared, while another choice of orbitals often changes a share by 10 to 60% of itself."}, "notes": ["Our DFT code projects the states on free atoms' orbitals, made orthogonal by Löwdin's method, and our own script averages over energy, so counts and shares are approximate.", "A shell's centre is the mean energy of the middle 80% of its filled states, over all its element's atoms, and its marks are the means around their 10% and 90% points. Its count includes its share of the bonds, so a formally empty shell has one too.", "What a shell has below the lowest energy that is counted, as in the 2s bands of N, O and F, is left out, so its count can be short.", "Energies are from the Fermi level, and states are counted down to −12 eV. A shell may have gaps between its marks, so its centre is a mean and needn't be a level. Weight in a distant band can pull a mark far out, and the centre too.", "The U lowers the filled states of the shell that it acts on and raises the empty ones, so these figures depend on its size.", "Densities of states are of both spins, and are converged to about 5%, except beside narrow peaks and in dips. Those at the Fermi level are averaged over about 0.1 eV, so beside a steep edge they take in its tail.", "The rest of the states lies in shells that aren't named, such as most elements' outer s, or in no orbital, as between the atoms. Most metals' empty p shells aren't projected on, so their neighbours' counts and shares take in part of that weight.", "The remaining notes are on the crystal's structure and ground state.", "r²SCAN+U can choose the wrong magnetic order, or give one to a crystal that really has none."], "caution": "The crystal's structure or ground state is in some doubt; see the notes after the results.", "values": {"filled_shells": {"Ag 4d": {"electrons_per_atom": 9.7, "centre_eV": -3.75, "lower_mark_eV": -5.4, "upper_mark_eV": -2.1}, "Ni 3d": {"electrons_per_atom": 8.2, "centre_eV": -3.18, "lower_mark_eV": -6.0, "upper_mark_eV": -1.4}, "Rh 4d": {"electrons_per_atom": 6.9, "centre_eV": -3.25, "lower_mark_eV": -6.7, "upper_mark_eV": -0.5}, "O 2p": {"electrons_per_atom": 5.0, "centre_eV": -4.02, "lower_mark_eV": -6.6, "upper_mark_eV": -1.1}}, "states_at_the_fermi_level_per_eV_per_atom": 0.37, "mean_states_per_eV_per_atom_in_ranges_from_the_fermi_level": {"−1.5 to 0 eV": 0.61, "−0.3 to 0 eV": 0.34, "0 to 0.3 eV": 0.39, "0 to 1.5 eV": 0.11}, "shares_at_the_fermi_level_percent": {"O 2p": 47, "Rh 4d": 22, "Ni 3d": 13, "Ag 4d": 11, "the rest": 7}, "states_at_the_fermi_level_per_eV_per_atom_of_its_element": {"Ag 4d": 0.16, "Ni 3d": 0.29, "Rh 4d": 0.99, "O 2p": 0.35}}, "structure": {"cell": {"a": 5.203, "b": 9.019, "c": 6.404, "beta": 105.75}, "sites": [["Ag", "2a", 0, 0, 0], ["Ag", "4g", 0, 0.3354, 0], ["Ni", "4h", 0, 0.1666, 0.5], ["Rh", "2d", 0, 0.5, 0.5], ["O", "4i", 0.1161, 0, 0.3352], ["O", "8j", 0.1099, 0.3357, 0.336]], "relaxed_in": "r²SCAN+U (U = 2.4 eV on Ni)", "starting_structure": "a guess, made by putting other elements into another crystal's structure, and relaxing or resizing it with learned potentials"}, "ground_state": {"method": "r²SCAN+U", "program": "our DFT code", "energy_above_hull_meV_per_atom": 0, "magnetic_order": "ferrimagnetic"}, "notes_on_the_results": {"notes": ["Within 1.5 eV of the Fermi level the density of states, per eV and atom and averaged over about 0.1 eV, is highest (0.79) at −0.90 eV. Unaveraged, it is under 0.002, as in a gap or a very light band, from about +0.58 to +1.63 eV.", "The remaining notes are on the crystal's structure and ground state.", "The electrons with a U may settle in several states, and this is the lowest that a search found in this cell.", "The crystal comes out as a metal with its U, which suits insulators: a U favours moments, and an order of charges or orbitals that would open a gap can be missed.", "The ground state leaves out spin–orbit coupling, which is strong on Rh, and can change or remove the moments, and with them the order and any gap."]}, "run_times": {"this_property": ["Our DFT code, r²SCAN+U single point with density of states (12 atoms, 384 k-points, 2,475-point k-mesh for the density of states, spin-polarised): 1.8 min on 16 vCPUs (AMD EPYC)."]}}